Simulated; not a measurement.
{"material": "amorphous SiO₂/largely crystalline HfO₂ with an oxide layer of 75% Ge and 25% Y", "family": "dipole layers between amorphous silica and largely crystalline hafnia", "design": {"dopant": "Ge", "codopant": "Y", "share": 25}, "added_cations_1e14_per_cm2": {"Ge": 5.44, "Y": 1.81}, "method": "Learned potentials made this structure. NEP89 quenched the two films, and PET-MAD relaxed them, and then, with every mass set to 25 u, melted the middle of the stack at 5000 K, held it at 3200 K for 4.5 ps, cooled it to 1400 K in 9 ps and then to 100 K, and relaxed it. r²SCAN at 500 eV (PAW, Γ point, dipole correction) then relaxed it for up to 12 steps, towards 0.12 eV/Å. Atoms tagged 0 stayed where the potentials put them, and those tagged 2 moved as one body. The undoped stacks' and crystalline oxides' values were calculated beforehand in the DFT code, with the same PAW files. A threshold shift is the vacuum step of a blank, which is the same stack with a layer of HfO₂, less this stack's.", "check_against_measurements": "This method missed its check: for six elements, differences between mean shifts were 0.32 V off, where 0.25 was allowed and predicting no change gives 0.44. That supports a large change's direction, and not its size. The other quantities are unchecked. No measured shift was compared for Ge. Measured with Y alone, in other stacks: −0.14 V for 0.1 nm of its oxide, and −0.22 V for 0.7 nm (Zheng et al., IEEE Transactions on Electron Devices, 2022).", "limits": "There is no silicon channel, gate metal or fixed charge, and the layer was put at the interface by hand. The potentials have no explicit long-range electrostatics. PET-MAD's energies favour large dipoles more than r²SCAN's do, so it probably exaggerates differences between layers. The slab's free faces can set its gap. The melt's height is fixed by an assumed volume for each oxide, which the added thickness mostly repeats.", "note": "This is one small glass. Its step scatters from glass to glass by 0.6 to 1.2 V, depending on the layer, so only the mean of many is a prediction. A state's shares are as the DFT code divides it among the atoms, and another division would give other shares.", "zero_of_the_shifts": "The blank only adds HfO₂ to HfO₂, which should shift nothing, yet its vacuum step lies 0.26 ± 0.05 V from that of the stack with no layer, for an unknown cause. So the zero of these shifts is unsure by about that much, and those from the blank were mostly more negative than the measured ones. This layer's mean shift is negative from the blank and positive from the stack with no layer, so the calculation doesn't show which way it moves a threshold.", "threshold_shift_of_all_cells_V": {"mean": -0.084, "standard_error": 0.071, "cells": 126, "mean_from_the_stack_with_no_layer": 0.177}, "r2SCAN": {"vacuum_step_hafnia_less_silica_eV": -2.209, "slab_gap_eV": 3.787, "highest_filled_state_shares": {"Si": 0.03, "O": 0.95, "Hf": 0.01, "Y": 0.01, "Ge": 0.0}, "lowest_empty_state_shares": {"Si": 0.03, "O": 0.58, "Hf": 0.05, "Y": 0.02, "Ge": 0.32}, "threshold_shift_V": 0.127, "largest_force_left_eV_per_angstrom": 0.054, "dopants": {"Ge": {"effective_coordination_number": 3.93, "oxygen_bond_angstrom": 1.754, "share_of_its_oxygens_on_Si": 0.22, "share_of_its_oxygens_on_Hf": 0.33}, "Y": {"effective_coordination_number": 3.94, "oxygen_bond_angstrom": 2.184, "share_of_its_oxygens_on_Si": 0.29, "share_of_its_oxygens_on_Hf": 0.43}}, "Si_O_Si_bridges": 45, "oxygens_on_one_Si": 6, "O_O_bonds": 0}, "structure_from_the_learned_potentials": {"cell_angstrom": [10.5, 10.5, 29.0], "elements": "Si Si Si O O Si O Si O O O O O Si O Si O Si O O O Si O O Si O O O O O Si Si Si O Si Si O Si O O O O Si O Si O O O O O Si Si O O O Si Si O O O Si O O Si O O O O O O O O Hf O O O Hf O O O O O O O O O O O Hf Hf O O O O Hf O Hf Hf Hf Hf Hf O O O O Hf O Hf O Hf Hf O O O O Hf O O Hf O Hf Hf Hf O O Hf Hf O Hf Hf O O O O Hf O O O O O O O O O O O O Y Ge O O O O Y Ge Ge O O O Ge O O O Ge Ge O O", "tags": "10000010011110101010001000001111110011000001101000111111111011110110100012221221221222211111122111212121121212221121112221122111221221211122122111111111111111111111111", "positions_angstrom": [[4.289, 6.062, 11.592], [4.351, 6.326, 8.705], [2.448, 8.462, 7.856], [2.838, 4.144, 6.016], [7.627, 9.33, 5.158], [5.653, 1.527, 7.605], [4.999, 0.929, 8.91], [7.677, 0.293, 5.853], [6.146, 0.677, 6.286], [8.543, 5.309, 12.018], [7.164, 7.433, 12.293], [3.701, 6.414, 10.152], [4.489, 7.438, 12.399], [7.079, 5.138, 5.958], [7.447, 9.991, 10.96], [1.261, 4.443, 6.266], [1.911, 4.231, 10.227], [0.442, 7.311, 6.207], [4.879, 9.819, 10.755], [1.574, 8.473, 6.473], [0.241, 3.421, 5.465], [9.214, 2.897, 5.781], [8.492, 2.852, 12.282], [8.537, 1.519, 5.122], [8.112, 7.9, 5.788], [5.745, 7.101, 8.547], [7.882, 7.853, 7.409], [10.353, 6.924, 7.658], [9.814, 3.871, 10.1], [10.023, 9.712, 11.541], [0.026, 7.616, 9.124], [8.959, 9.982, 10.36], [7.335, 6.136, 11.356], [0.258, 6.236, 9.954], [7.291, 6.694, 8.398], [4.309, 4.074, 6.694], [5.943, 9.521, 13.156], [5.855, 7.907, 13.125], [3.362, 9.729, 8.204], [4.557, 2.524, 7.007], [8.149, 4.062, 5.397], [8.451, 0.153, 7.27], [8.473, 1.536, 8.139], [9.328, 8.656, 9.463], [3.919, 10.474, 9.593], [7.405, 5.312, 7.55], [1.408, 8.45, 9.11], [3.285, 7.091, 7.77], [7.002, 2.208, 8.209], [9.685, 7.836, 5.354], [6.071, 10.391, 11.733], [9.496, 4.019, 11.71], [7.868, 6.471, 9.867], [3.138, 5.211, 12.358], [7.315, 2.086, 14.673], [0.081, 10.306, 12.931], [2.552, 1.158, 11.996], [9.072, 0.911, 9.544], [3.496, 0.378, 12.999], [4.376, 4.826, 8.129], [2.043, 4.096, 11.833], [5.822, 5.467, 11.282], [0.489, 4.17, 12.403], [0.583, 4.704, 9.438], [0.984, 4.418, 7.886], [2.729, 0.699, 10.417], [2.831, 2.745, 12.15], [9.368, 2.627, 7.379], [5.784, 7.097, 14.537], [7.318, 6.586, 5.224], [1.026, 5.926, 5.628], [5.529, 4.662, 5.769], [1.663, 9.785, 19.746], [4.029, 6.275, 22.056], [6.516, 1.028, 23.815], [4.029, 9.774, 22.057], [6.745, 2.941, 19.749], [6.559, 6.275, 21.858], [1.312, 6.271, 21.879], [5.398, 4.573, 20.198], [6.516, 4.526, 23.812], [3.717, 1.021, 23.876], [5.783, 1.032, 20.017], [8.956, 8.023, 23.878], [1.271, 4.521, 23.835], [6.516, 8.031, 23.808], [9.286, 2.768, 22.063], [7.871, 4.707, 19.65], [6.619, 9.586, 19.781], [4.021, 8.218, 17.957], [5.336, 8.03, 20.238], [0.258, 4.284, 20.198], [2.759, 4.554, 19.972], [6.558, 9.782, 21.854], [2.568, 6.272, 23.458], [9.396, 7.65, 16.375], [1.495, 6.195, 19.742], [9.518, 4.219, 18.601], [10.404, 1.02, 22.358], [9.661, 0.802, 18.224], [7.809, 9.773, 23.443], [1.543, 6.42, 15.078], [1.313, 9.773, 21.877], [5.512, 9.578, 18.119], [2.823, 1.032, 20.181], [2.568, 2.77, 23.458], [7.89, 7.912, 20.124], [10.401, 4.52, 22.361], [0.316, 9.505, 18.098], [7.809, 6.272, 23.445], [2.568, 9.772, 23.459], [9.285, 9.771, 22.061], [0.212, 8.108, 20.275], [3.019, 10.03, 18.273], [6.561, 2.771, 21.855], [1.753, 2.646, 19.773], [3.061, 2.726, 18.201], [8.331, 9.969, 18.826], [7.809, 2.769, 23.444], [3.716, 8.022, 23.874], [5.147, 4.524, 22.339], [4.14, 4.505, 18.456], [6.573, 6.372, 19.683], [1.313, 2.766, 21.876], [4.032, 2.773, 22.059], [9.339, 8.046, 18.69], [4.355, 1.098, 18.223], [9.011, 0.669, 16.42], [5.146, 8.026, 22.337], [5.148, 1.024, 22.338], [5.055, 6.368, 18.27], [1.272, 8.023, 23.835], [8.955, 4.519, 23.876], [10.335, 6.229, 18.647], [10.402, 8.022, 22.36], [4.608, 1.031, 16.358], [0.26, 0.98, 20.062], [2.49, 5.636, 17.679], [1.272, 1.024, 23.835], [8.958, 1.019, 23.877], [8.472, 2.365, 18.88], [9.286, 6.272, 22.066], [3.715, 4.524, 23.873], [2.62, 7.846, 19.434], [0.996, 1.052, 12.457], [0.917, 9.317, 13.894], [5.571, 3.004, 18.183], [3.384, 10.476, 15.053], [8.451, 6.159, 16.465], [0.42, 2.637, 17.872], [5.849, 4.098, 13.545], [2.163, 3.637, 15.585], [4.33, 5.09, 15.87], [0.922, 8.347, 15.754], [6.897, 2.703, 13.097], [1.008, 2.458, 16.073], [10.14, 2.724, 15.011], [1.582, 0.843, 15.968], [7.265, 5.214, 15.616], [2.51, 5.317, 15.907], [9.46, 4.769, 16.729], [7.72, 6.777, 17.97], [9.219, 0.294, 13.674], [5.738, 5.333, 14.826], [8.924, 1.471, 14.898], [3.188, 8.46, 16.182], [6.067, 1.488, 12.123]]}, "structure_after_r2SCAN": {"cell_angstrom": [10.5, 10.5, 29.0], "elements": "Si Si Si O O Si O Si O O O O O Si O Si O Si O O O Si O O Si O O O O O Si Si Si O Si Si O Si O O O O Si O Si O O O O O Si Si O O O Si Si O O O Si O O Si O O O O O O O O Hf O O O Hf O O O O O O O O O O O Hf Hf O O O O Hf O Hf Hf Hf Hf Hf O O O O Hf O Hf O Hf Hf O O O O Hf O O Hf O Hf Hf Hf O O Hf Hf O Hf Hf O O O O Hf O O O O O O O O O O O O Y Ge O O O O Y Ge Ge O O O Ge O O O Ge Ge O O", "tags": "10000010011110101010001000001111110011000001101000111111111011110110100012221221221222211111122111212121121212221121112221122111221221211122122111111111111111111111111", "positions_angstrom": [[4.389, 5.938, 11.596], [4.351, 6.326, 8.705], [2.448, 8.462, 7.856], [2.838, 4.144, 6.016], [7.627, 9.33, 5.158], [5.653, 1.527, 7.605], [5.023, 0.905, 8.919], [7.677, 0.293, 5.853], [6.146, 0.677, 6.286], [8.588, 5.058, 11.943], [7.315, 7.246, 12.264], [3.788, 6.42, 10.195], [4.633, 7.242, 12.517], [7.079, 5.138, 5.958], [7.58, 9.824, 11.062], [1.261, 4.443, 6.266], [2.015, 4.183, 10.204], [0.442, 7.311, 6.207], [5.039, 9.732, 10.748], [1.574, 8.473, 6.473], [0.241, 3.421, 5.465], [9.214, 2.897, 5.781], [8.828, 2.585, 12.289], [8.537, 1.519, 5.122], [8.112, 7.9, 5.788], [5.745, 7.101, 8.547], [7.882, 7.853, 7.409], [10.353, 6.924, 7.658], [9.946, 3.744, 10.078], [10.189, 9.692, 11.463], [0.056, 7.564, 9.134], [9.041, 9.931, 10.361], [7.422, 5.951, 11.306], [0.3, 6.177, 9.955], [7.291, 6.694, 8.398], [4.309, 4.074, 6.694], [6.055, 9.28, 13.238], [6.052, 7.648, 13.17], [3.362, 9.729, 8.204], [4.557, 2.524, 7.007], [8.149, 4.062, 5.397], [8.451, 0.153, 7.27], [8.473, 1.536, 8.139], [9.353, 8.599, 9.46], [4.01, 10.388, 9.613], [7.405, 5.312, 7.55], [1.431, 8.407, 9.123], [3.285, 7.091, 7.77], [7.002, 2.208, 8.209], [9.685, 7.836, 5.354], [6.199, 10.216, 11.812], [9.65, 3.854, 11.683], [7.909, 6.394, 9.838], [3.276, 5.041, 12.338], [7.875, 1.932, 14.801], [0.288, 9.943, 12.937], [2.738, 0.979, 12.102], [9.045, 0.872, 9.549], [3.843, 0.32, 13.029], [4.376, 4.826, 8.129], [2.156, 3.971, 11.803], [5.897, 5.321, 11.271], [0.615, 4.091, 12.389], [0.664, 4.655, 9.444], [0.984, 4.418, 7.886], [2.832, 0.511, 10.52], [2.862, 2.586, 12.131], [9.368, 2.627, 7.379], [6.095, 6.807, 14.56], [7.318, 6.586, 5.224], [1.026, 5.926, 5.628], [5.529, 4.662, 5.769], [2.459, 9.213, 19.741], [4.882, 5.689, 22.072], [7.369, 0.443, 23.831], [4.882, 9.189, 22.073], [7.543, 2.38, 19.77], [7.411, 5.69, 21.874], [2.164, 5.685, 21.895], [6.199, 4.005, 20.214], [7.368, 3.941, 23.828], [4.569, 0.436, 23.892], [6.587, 0.455, 20.036], [9.809, 7.437, 23.894], [2.123, 3.936, 23.851], [7.369, 7.446, 23.824], [10.138, 2.182, 22.08], [8.646, 4.157, 19.621], [7.41, 9.005, 19.783], [4.745, 7.708, 17.858], [6.153, 7.46, 20.277], [1.065, 3.711, 20.21], [3.57, 3.985, 20.008], [7.411, 9.196, 21.87], [3.42, 5.686, 23.474], [10.206, 7.115, 16.456], [2.281, 5.617, 19.723], [10.29, 3.645, 18.61], [11.256, 0.434, 22.374], [10.429, 0.244, 18.246], [8.662, 9.188, 23.459], [2.24, 5.94, 15.171], [2.165, 9.188, 21.894], [6.279, 8.999, 18.128], [3.631, 0.468, 20.191], [3.42, 2.185, 23.474], [8.697, 7.33, 20.135], [11.253, 3.934, 22.377], [1.091, 8.973, 18.089], [8.661, 5.687, 23.461], [3.42, 9.187, 23.475], [10.138, 9.185, 22.078], [1.035, 7.523, 20.271], [3.801, 9.491, 18.28], [7.413, 2.186, 21.872], [2.556, 2.08, 19.786], [3.848, 2.16, 18.215], [9.118, 9.389, 18.832], [8.661, 2.184, 23.46], [4.569, 7.436, 23.891], [6.0, 3.939, 22.355], [4.92, 3.945, 18.477], [7.342, 5.815, 19.683], [2.166, 2.181, 21.892], [4.884, 2.188, 22.076], [10.134, 7.48, 18.695], [5.161, 0.549, 18.248], [9.604, 0.348, 16.507], [5.999, 7.44, 22.353], [6.001, 0.439, 22.354], [5.779, 5.825, 18.299], [2.125, 7.438, 23.852], [9.807, 3.934, 23.892], [11.092, 5.629, 18.65], [11.254, 7.437, 22.376], [5.396, 0.517, 16.376], [1.074, 0.408, 20.069], [3.186, 5.028, 17.742], [2.125, 0.438, 23.851], [9.811, 0.433, 23.893], [9.295, 1.788, 19.016], [10.139, 5.686, 22.082], [4.568, 3.938, 23.889], [3.4, 7.279, 19.369], [1.272, 0.697, 12.701], [1.034, 8.753, 13.722], [6.365, 2.444, 18.208], [4.233, 10.074, 14.969], [9.15, 5.694, 16.462], [1.182, 2.073, 17.84], [6.326, 3.85, 13.556], [2.858, 3.107, 15.61], [5.015, 4.642, 15.947], [1.583, 7.952, 15.594], [7.328, 2.421, 13.209], [1.701, 1.883, 16.022], [10.815, 2.243, 15.015], [2.297, 0.27, 15.875], [7.995, 5.14, 15.303], [3.175, 4.787, 15.965], [9.93, 4.18, 16.768], [8.416, 6.3, 17.956], [9.48, -0.062, 13.781], [6.33, 5.063, 14.833], [9.433, 1.162, 14.992], [3.876, 8.059, 16.112], [6.342, 1.264, 12.334]]}, "run_times": ["melt and quench of 2 cells with the learned potential PET-MAD, 64 runs (167 atoms): 2,322 to 6,673 s each on 4 vCPUs (AMD EPYC, Intel Xeon).", "r²SCAN relaxation, 127 runs (167 atoms): 107 to 737 s each on 16 vCPUs (AMD EPYC, Intel Xeon).", "HSE06 single point, 4 runs (167 atoms): 471 to 529 s each on 16 vCPUs (AMD EPYC)."]}